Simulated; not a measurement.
{"formula": "NdRuAsO", "space_group": "P4/nmm", "property": "Seebeck coefficient against doping and temperature", "of": {"carriers": "holes"}, "method": {"name": "Boltzmann equation at a constant relaxation time, on HSE06's bands without spin–orbit coupling, as our own script fitted them to its levels and r²SCAN's", "program": "Our DFT code and BoltzTraP2 26.3.1", "known_error": "In our tests on five undoped semimetals at 300 K, it had the wrong sign in two, and missed the measured coefficients by 8 to 79 μV/K, while it gave another, Fe₂VAl, a false gap of about 1 eV. In later tests with our DFT code on ScAs and WSi₂, whose bands overlap by over 1 eV, it had the right signs, and missed their small coefficients by up to 7 μV/K. Our only test on a doped crystal whose bands overlap by over 0.1 eV in r²SCAN was Cu₃SbSe₄, which is really a semiconductor, and there it missed measured coefficients by up to 370 μV/K. Those tests were with spin–orbit coupling."}, "notes": ["Each mass is that of one parabolic band with as many holes and the same conductivity or Seebeck coefficient. Those are of the holes alone, and count the undoped crystal's own among them.", "While one sign of carrier conducts, the coefficient depends on how the relaxation time changes with energy, and not on its length. The second set of values has scattering in proportion to the density of states, which in doped crystals missed measurements by more, nearly always falling short, and sometimes had the wrong sign. Among undoped semimetals it had the measured sign in CoSi, NbP, NbAs, TaAs and ScAs, but on r²SCAN's bands not in Fe₂VAl.", "Doping only moves the Fermi level in the static crystal's bands, which is crude at 10²¹ per cm³. Phonon drag and polarons are left out, and whether the crystal can be so doped or so heated isn't calculated.", "The remaining notes are on the crystal's structure and ground state.", "Nd is calculated as trivalent, with its 4f electrons held in the core, so their moment and levels are left out. Its PAW file is pslibrary's, regenerated with an added f projector that was set by agreement with VASP."], "caution": "Some of these results are doubtful; see the notes after them.", "structure": {"origin_choice": 2, "cell": {"a": 4.089, "c": 8.388}, "sites": [["Nd", "2c", 0.25, 0.25, 0.3624], ["Ru", "2a", 0.75, 0.25, 0], ["As", "2c", 0.25, 0.25, 0.8455], ["O", "2b", 0.75, 0.25, 0.5]], "relaxed_in": "r²SCAN", "starting_structure": "a calculated one from the Materials Project"}, "values": {"net_doping_per_cm3": [1e+18, 1e+19, 1e+20, 1e+21], "seebeck_coefficient_microvolt_per_K": {"300 K": [1, 1, 1, 0], "600 K": [2, 2, 2, 1], "900 K": [5, 5, 5, 5]}, "seebeck_coefficient_with_scattering_by_density_of_states_microvolt_per_K": {"300 K": [-1, -1, -2, -35], "600 K": [-9, -9, -12, -39], "900 K": [-17, -17, -19, -39]}, "seebeck_coefficient_by_axis_microvolt_per_K": {"a": {"300 K": [1, 1, 1, 0], "600 K": [3, 2, 2, 1], "900 K": [5, 5, 5, 5]}, "c": {"300 K": [-9, -9, -8, 14], "600 K": [-5, -4, -1, 48], "900 K": [10, 11, 15, 57]}}, "conductivity_over_relaxation_time_1e18_per_ohm_m_s": {"300 K": [150, 150, 150, 150], "600 K": [150, 150, 150, 150], "900 K": [150, 150, 150, 150]}, "conductivity_over_relaxation_time_by_axis_1e18_per_ohm_m_s": {"a": {"300 K": [230, 230, 230, 230], "600 K": [230, 230, 230, 230], "900 K": [220, 220, 220, 230]}, "c": {"300 K": [2.1, 2.1, 2.0, 2.0], "600 K": [2.2, 2.2, 2.2, 2.4], "900 K": [2.4, 2.4, 2.4, 2.8]}}, "undoped_seebeck_coefficient_microvolt_per_K": {"300 K": 1, "600 K": 2, "900 K": 5}, "undoped_seebeck_coefficient_with_scattering_by_density_of_states_microvolt_per_K": {"300 K": -1, "600 K": -9, "900 K": -17}, "undoped_seebeck_coefficient_by_axis_microvolt_per_K": {"a": {"300 K": 1, "600 K": 3, "900 K": 5}, "c": {"300 K": -9, "600 K": -5, "900 K": 10}}, "undoped_conductivity_over_relaxation_time_1e18_per_ohm_m_s": {"300 K": 150, "600 K": 150, "900 K": 150}, "undoped_conductivity_over_relaxation_time_by_axis_1e18_per_ohm_m_s": {"a": {"300 K": 230, "600 K": 230, "900 K": 220}, "c": {"300 K": 2.1, "600 K": 2.2, "900 K": 2.4}}, "undoped_carriers_of_each_sign_per_cm3": {"300 K": 1.4e+21, "600 K": 1.4e+21, "900 K": 1.5e+21}, "fermi_level_below_the_valence_band_top_eV": {"300 K": [0.42, 0.42, 0.43, 0.54], "600 K": [0.41, 0.41, 0.42, 0.53], "900 K": [0.4, 0.4, 0.41, 0.51]}, "conductivity_mass_in_electron_masses": {"300 K": [0.57, 0.57, 0.58, 0.67], "600 K": [0.59, 0.59, 0.6, 0.7], "900 K": [0.63, 0.63, 0.64, 0.74]}, "seebeck_mass_in_electron_masses": {"300 K": [0.58, 0.58, 0.56, 0.54], "600 K": [0.62, 0.62, 0.61, 0.61], "900 K": [0.71, 0.71, 0.71, 0.76]}, "highest_power_factor_over_relaxation_time_1e10_W_per_m_K2_s": {"300 K": 0.016, "600 K": 0.093, "900 K": 0.36}, "doping_at_that_power_factor_per_cm3": {"300 K": 1e+17, "600 K": 1e+17, "900 K": 1e+21}, "seebeck_coefficient_at_that_power_factor_microvolt_per_K": {"300 K": 1, "600 K": 2, "900 K": 5}, "overlap_of_these_bands_eV": 0.91}, "ground_state": {"method": "r²SCAN", "program": "our DFT code", "energy_above_hull_meV_per_atom": 0, "magnetic_order_without_4f_moments": "none"}, "notes_on_the_results": {"notes": ["The bands are r²SCAN's, corrected by a fit to HSE06's own levels at 99 k-points. Near the edges the fit misses a point that is left out of it by about 24 meV, on average.", "The bands have an overlap of 0.91 eV, against an overlap of 0.83 eV in r²SCAN. A narrow gap or an overlap can change much with the method, and these results with it. The 4f electrons of Nd are held in the core. That leaves out their moments, which would scatter the carriers, and their levels, which may lie in the gap and trap them.", "Within 0.3 eV of their top, the valence bands have maxima at Z (one valley, shared by 2 bands). Valleys with a barrier of under 15 meV between them count as one.", "These bands leave out spin–orbit coupling, which our DFT code can't give with the PAW files that we made to hold 4f in the core. It would change the coefficient wherever it splits or moves a band's edge, and may well split the holes', which several bands share. In VASP's r²SCAN, the bands have an overlap of 0.89 eV with it, and an overlap of 0.82 eV without.", "BoltzTraP2 interpolated the bands from 684 k-points that symmetry leaves distinct, and misses further points in and around the overlap by about 7 meV.", "If the real crystal has a gap, even HSE06 may leave it too narrow or closed, since the structure was relaxed without one, which can move the bonds that set it.", "The undoped crystal's own electrons and holes change the coefficient by 10 μV/K or more up to 10²¹ per cm³ at 300 K, up to 10²¹ at 600 K and up to 10²¹ at 900 K, and the second set's often at heavier doping and lower temperature too. Those values hang on the overlap, and on giving electrons and holes the same relaxation time.", "The undoped values hang on the overlap, and the coefficient above all on the assumption that electrons and holes have the same relaxation time. At 300, 600 and 900 K the two sets disagree even in its sign, so the bands alone don't settle it.", "The values without an axis are for grains of all orientations side by side. It can conduct under 5% as well along c as it does at best, so the coefficient there is of little use, and a few carriers of the other sign can set it.", "The highest power factor is sought among the dopings of 10¹⁷ to 10²¹ per cm³ that give the coefficient the carriers' own sign, and leave the Fermi level within 0.5 eV of the overlap. At 300, 600 and 900 K it is still rising at one of those limits. At 300, 600 and 900 K its coefficient is under 100 μV/K in size, so the carriers' own conduction of heat would leave a poor thermoelectric."]}, "run_times": {"this_property": ["Our DFT code, r²SCAN single point with band energies, 5 runs (8 atoms, 384 k-points): from 13 s (bands at 15 k-points) to 17 s (bands at 34 k-points) on 4 vCPUs (AMD EPYC), summing to 78 s.", "Our DFT code, r²SCAN single point with band energies, 3 runs (8 atoms, 384 k-points): from 9 s (bands at 191 k-points) to 10 s (bands at 251 k-points) on 16 vCPUs (AMD EPYC), summing to 28 s.", "Gaussian-process model of a hybrid's correction to the bands, 5 runs: 1 to 2 s each on 4 vCPUs, summing to 9 s.", "Our DFT code, HSE06 single point with band energies, 4 runs (8 atoms, 75 k-points, light settings): from 2.5 min (bands at 20 k-points) to 3.5 min (bands at 27 k-points) on 16 vCPUs (AMD EPYC), summing to 12 min.", "BoltzTraP2, band interpolation and Boltzmann transport (8 atoms, 7 bands, 684 irreducible k-points): 23 s on 4 vCPUs (Intel Xeon).", "BoltzTraP2, band interpolation and search for valleys (8 atoms, 7 bands, 684 irreducible k-points): 21 s on 4 vCPUs (Intel Xeon).", "Together these used 3.3 vCPU-hours."]}}